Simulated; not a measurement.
{"formula": "Sc3CoNi", "space_group": "Pmmn", "property": "plasma frequency and Fermi velocity", "method": {"name": "r²SCAN", "program": "The DFT code and BoltzTraP2 26.3.1", "known_error": "In our tests on 28 metals, its plasma frequencies missed the measured ones by 13% in the median and were mostly too high, most of all in the magnets Fe and FeSn, at 1.7 and 2.6 times the measured."}, "notes": ["BoltzTraP2 interpolated the bands from 442 irreducible k-points. The sums over the Fermi surface are at 300 K, without spin–orbit coupling. The plasma frequency is Drude's, unscreened. All electrons are taken to have one mean free path λ, which isn't calculated. Correlations that make electrons heavier are left out.", "These are the figures of the magnetic order that is given, and can change much with that order.", "The remaining notes are on the crystal's structure and ground state.", "r²SCAN puts the magnetic metals Cr, Fe and Co too low in energy beside many of their compounds, so one that has been made can seem unstable, most of all where that element is among its competing phases.", "r²SCAN can give a metal moments that are too large, or that the real one lacks, and can choose the wrong order."], "caution": "Some of these results are doubtful; see the notes after them.", "structure": {"origin_choice": 2, "cell": {"a": 4.19, "b": 7.733, "c": 5.455}, "sites": [["Sc", "2a", 0.25, 0.25, 0.2534], ["Sc", "4e", 0.25, 0.0459, 0.7447], ["Co", "2b", 0.25, 0.75, 0.4562], ["Ni", "2b", 0.25, 0.75, 0.0327]], "relaxed_in": "r²SCAN", "starting_structure": "a calculated one from the Alexandria database"}, "values": {"plasma_frequency_eV": 1.4, "rms_fermi_velocity_1e5_m_per_s": 2.36, "resistivity_times_mean_free_path_1e-16_ohm_m2": 70.5, "lowest_plasma_frequency_eV": 1.0, "highest_plasma_frequency_eV": 1.82, "resistivity_times_mean_free_path_along_best_axis_1e-16_ohm_m2": 51.6, "resistivity_times_mean_free_path_along_worst_axis_1e-16_ohm_m2": 108}, "ground_state": {"method": "r²SCAN", "program": "dft", "energy_above_hull_meV_per_atom": 92, "magnetic_order": "antiferromagnetic"}, "notes_on_the_results": {"notes": ["The plasma frequency is 1.82 eV along c, 1.27 along a and 1.00 along b, with a root mean square of 1.40. On their own k-mesh, these sums have 0.24 states per eV and atom at the Fermi level.", "The resistivity times λ is 51.6 × 10⁻¹⁶ Ω m² along c, 71.7 along a and 108 along b, with a harmonic mean of 70.5.", "In this method it has few carriers, whose number rests on a slight overlap of the bands, so these figures are only rough.", "The remaining notes are on the crystal's structure and ground state.", "In its magnetic order, a distortion strains the crystal by up to 0.6% and shifts atoms by up to 0.01 Å, which is averaged out in the structure that is given."]}, "run_times": {"this_property": ["r²SCAN single point with band energies, 6 runs (20 atoms, 288 k-points, spin-polarised): from 71 s (bands at 63 k-points) to 3.4 min (bands at 320 k-points) on 16 vCPUs (AMD EPYC), summing to 14 min.", "BoltzTraP2, band interpolation and Boltzmann transport, 3 runs (20 atoms, 24 bands): from 4 s (63 irreducible k-points) to 4 s (442 irreducible k-points) on 4 vCPUs (Intel Xeon), summing to 12 s.", "Together these used 3.7 vCPU-hours."]}}